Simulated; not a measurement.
{"formula": "LiPmTe2", "space_group": "R-3m", "property": "effective masses", "method": {"name": "r²SCAN+rVV10 without spin–orbit coupling or phonons, as the bare bands' conductivity masses, averaged over each edge's carriers at 300 K", "program": "Our DFT code and BoltzTraP2 26.3.1", "known_error": "We have no test with 4f electrons in the core, and in our tests against HSE06 with spin–orbit coupling, r²SCAN's mean masses were 8% off for the electrons of 12 semiconductors and 13% off for the holes of nine, which were mostly too light."}, "notes": ["A carrier's mass is the harmonic mean over directions.", "The distance to the next band is the least at one k-point, among the states within 0.1 eV of the edge.", "Spin–orbit coupling on its heavy atoms can change the masses markedly.", "Real 4f levels, which are left out, can lie within the gap, and then take the place of a band edge.", "Coordinates of k are in the reciprocal axes of the conventional cell.", "The remaining notes are on the crystal's structure and ground state.", "Pm is calculated as trivalent, with its 4f electrons held in the core, so their moment and levels are left out. Its PAW file is pslibrary's, regenerated with an added f projector that was set by agreement with VASP.", "Without spin–orbit coupling, a narrow gap in r²SCAN+rVV10 of a compound of Sb, Te, Hg or Tl can be too wide as well as too narrow.", "With spin–orbit coupling a gap in r²SCAN+rVV10 is usually too narrow, so it needn't be nearer the real one than the gap without.", "The ground state's values with spin–orbit coupling are our DFT code's without it, plus the changes that VASP finds in r²SCAN, since our DFT code can't add it with our PAW files that hold 4f electrons in the core."], "caution": "The crystal's structure or ground state is in some doubt; see the notes after the results.", "values": {"electron_mass_mₑ": 0.38, "electron_masses_by_direction_mₑ": {"in the ab plane": 0.36, "along c": 0.44}, "electron_density_of_states_mass_mₑ": 1.0, "effective_density_of_conduction_states_at_300_K_per_cm3": 2.6e+19, "conduction_bottom_at": "zone-boundary point k = (0, 0.5, 1)", "distance_to_the_next_conduction_band_eV": 2.39, "hole_mass_mₑ": 0.52, "hole_masses_by_direction_mₑ": {"in the ab plane": 1.4, "along c": 0.23}, "hole_density_of_states_mass_mₑ": 0.98, "effective_density_of_valence_states_at_300_K_per_cm3": 2.4e+19, "valence_top_at": "Γ", "distance_to_the_next_valence_band_eV": 0.07}, "structure": {"cell": {"a": 4.413, "c": 21.153}, "sites": [["Li", "3a", 0, 0, 0], ["Pm", "3b", 0, 0, 0.5], ["Te", "6c", 0, 0, 0.2535]], "relaxed_in": "r²SCAN+rVV10", "starting_structure": "a calculated one, made by putting other elements into a structure from the Materials Project or the Crystallography Open Database and relaxing it with the learned potential PET-OMat"}, "ground_state": {"method": "r²SCAN+rVV10", "program": "our DFT code", "energy_above_hull_meV_per_atom": 0, "magnetic_order_without_4f_moments": "none"}, "notes_on_the_results": {"notes": ["The remaining notes are on the crystal's structure and ground state.", "The ground state's band edges weren't searched for again with spin–orbit coupling, so its gap with that may be too wide."]}, "run_times": {"this_property": ["Our DFT code, r²SCAN+rVV10 single point with band energies, 6 runs (4 atoms, 108 k-points): from 10 s (bands at 58 k-points) to 25 s (bands at 320 k-points) on 4 vCPUs (Intel Xeon), summing to 93 s.", "BoltzTraP2, band interpolation and Boltzmann transport (4 atoms, 4 bands, 746 irreducible k-points): 31 s on 4 vCPUs (Intel Xeon).", "Together these used 8.3 vCPU-minutes."]}}